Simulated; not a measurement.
{"formula": "La2Ni4Al5", "space_group": "Fmmm", "property": "plasma frequency and Fermi velocity", "method": {"name": "r²SCAN", "program": "The DFT code and BoltzTraP2 26.3.1", "known_error": "In our tests on 28 metals, its plasma frequencies missed the measured ones by 13% in the median and were mostly too high, most of all in the magnets Fe and FeSn, at 1.7 and 2.6 times the measured."}, "notes": ["BoltzTraP2 interpolated the bands from 1337 irreducible k-points. The sums over the Fermi surface are at 300 K, without spin–orbit coupling. The plasma frequency is Drude's, unscreened. All electrons are taken to have one mean free path λ, which isn't calculated. Correlations that make electrons heavier are left out."], "structure": {"cell": {"a": 5.361, "b": 9.505, "c": 15.101}, "sites": [["La", "8i", 0, 0, 0.3629], ["Ni", "16m", 0, 0.1544, 0.1304], ["Al", "4a", 0, 0, 0], ["Al", "8e", 0.25, 0.25, 0], ["Al", "8f", 0.25, 0.25, 0.25]], "relaxed_in": "r²SCAN", "starting_structure": "a calculated one from the Alexandria database"}, "values": {"plasma_frequency_eV": 3.35, "rms_fermi_velocity_1e5_m_per_s": 4.04, "resistivity_times_mean_free_path_1e-16_ohm_m2": 18.7, "lowest_plasma_frequency_eV": 2.91, "highest_plasma_frequency_eV": 3.69, "resistivity_times_mean_free_path_along_best_axis_1e-16_ohm_m2": 16.5, "resistivity_times_mean_free_path_along_worst_axis_1e-16_ohm_m2": 23.8}, "ground_state": {"method": "r²SCAN", "program": "dft", "energy_above_hull_meV_per_atom": 97, "magnetic_order": "none"}, "notes_on_the_results": {"notes": ["The plasma frequency is 3.69 eV along a, 3.41 along b and 2.91 along c, with a root mean square of 3.35. On their own k-mesh, these sums have 0.46 states per eV and atom at the Fermi level.", "The resistivity times λ is 16.5 × 10⁻¹⁶ Ω m² along a, 17.3 along b and 23.8 along c, with a harmonic mean of 18.7."]}, "run_times": {"this_property": ["r²SCAN single point with band energies, 8 runs (11 atoms, 240 k-points): from 8 s (bands at 80 k-points) to 22 s (bands at 669 k-points) on 16 vCPUs, summing to 2.3 min.", "BoltzTraP2, band interpolation and Boltzmann transport, 4 runs (11 atoms, 6 bands): from 6 s (195 irreducible k-points) to 12 s (593 irreducible k-points) on 4 vCPUs (Intel Xeon), summing to 36 s.", "Together these used 39 vCPU-minutes."]}}